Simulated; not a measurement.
{"fragment": "Cl", "formula": "Cl", "face": "Mo(110)", "about": "Part of a network of reactions for the thermal atomic layer deposition of Mo on itself. The slab was cut from the crystal at rev-vdW-DF2's lattice (a = 3.149 Å), and is 6.7 Å thick, with its lowest 50% of atoms held. In rev-vdW-DF2's tests of this slab with Cl, CO and an adatom, a finer k-mesh than the energies' moved an energy of adsorption by up to 0.03 eV (1.5%), a wider cell (where the site was the same) by 0.02 eV (0.8%), and more held layers by 0.02 eV (0.9%), where the percentages are of those energies' mean size. ", "method": "Plane-wave PAW DFT. rev-vdW-DF2 made the structures and vibrations, from starts that learned potentials proposed, and r²SCAN+rVV10, optB88-vdW and RPBE are single points on those structures. optB88-vdW is close kin to rev-vdW-DF2, so their agreement shows little, and RPBE has no dispersion, so it binds large fragments too weakly. A star marks what is adsorbed. Each fragment is alone in its cell on a clean face, where a film that grows is crowded and rough. Energies are electronic, with no zero-point energy unless they say so. The slab is Mo64, with its lowest 32 atoms held, in a cell of 1.12 nm² by 22.5 Å, with a dipole correction. Its k-mesh is 2×2 shifted for structures and 3×3 for energies, which are extrapolated from a Gaussian smearing of 0.2 eV. Each energy had a search for lower electronic states. rev-vdW-DF2's also tested for a magnet, and the other methods have spin only where it found one. Free molecules and solids were relaxed in rev-vdW-DF2 too, in cells and meshes of their own, and each method has one cutoff for them and the slab. Atoms count as bonded within 1.22 times the sum of their covalent radii plus 0.1 Å, and hollows of different stacking aren't told apart. Wavenumbers are with the slab held still, so by the reduced mass the stretch of a bond to one of its atoms is too low, by up to about half where that atom is much the lighter.", "search": "The learned potential PET-MAD relaxed 32 starts, which were made by docking it at random sites. Another learned potential relaxed 48 more starts. DFT relaxed 1 of the proposed structures.", "known_errors": ["Against 9 binding energies of H, O and small molecules on Ru, Rh and Ir, derived from measurements, the mean absolute error was 0.33 eV (29% of the mean size) in rev-vdW-DF2, 0.49 (43%) in r²SCAN+rVV10, 0.33 (29%) in optB88-vdW and 0.29 (25%) in RPBE. In rev-vdW-DF2, all of them were too strong. RPBE's error is mostly that of NH₃ and two alkanes, which it binds too weakly or not at all. In rev-vdW-DF2, 7 differences between them of over 0.2 eV (0.61 on average) were 25% off, and 100% had the right sign. So rev-vdW-DF2 missed our pass mark (0.2 eV and 25%, with differences under 50% off and 85% right in sign). Trends between faces are barely tested. No measured case had a halogen, a precursor or a large ligand, or was on Mo or a compound.", "A random 75 early fragments were searched again, about three times as hard and from another seed. In rev-vdW-DF2 that found a state over 0.1 eV lower (3% of a mean formation energy) in 6 of them, by at most 0.8 eV. The larger ones among them had had about 50 to 65 starts on PET-MAD, where later ones have 112."], "adsorption_energy_eV": {"reaction": "Cl(g) → Cl*", "unpaired_electrons_in_the_gas": 1, "rev-vdW-DF2": -4.42, "r²SCAN+rVV10": -4.57, "optB88-vdW": -4.37, "RPBE": -3.83, "range": "0.74 eV, 17% of their mean size (0.20 eV without RPBE)", "signs": "agree"}, "formation_energy_eV": {"reaction": "HCl(g) → Cl* + 0.5 H2(g)", "rev-vdW-DF2": -2.14, "r²SCAN+rVV10": -2.3, "optB88-vdW": -2.17, "RPBE": -1.63, "range": "0.67 eV, 33% of their mean size (0.16 eV without RPBE)", "signs": "agree"}, "desorption": {"about": "Whole, by detailed balance with an ideal gas, assuming that every collision sticks with no barrier, on 15 sites a nm². It may react sooner. The adsorbate's atoms vibrate harmonically on a rigid slab, with imaginary modes and those under 50 cm⁻¹ raised to that, which understates the entropy of what is loosely bound.", "°C": [200, 300, 400], "rev-vdW-DF2_zero_point_change_on_adsorbing_eV": 0.03, "free_energy_of_adsorption_at_10_Pa_eV": {"rev-vdW-DF2": [-3.4, -3.19, -2.98], "r²SCAN+rVV10": [-3.55, -3.34, -3.13], "optB88-vdW": [-3.35, -3.14, -2.93], "RPBE": [-2.81, -2.6, -2.39]}, "log10_rate_constant_per_s": {"rev-vdW-DF2": [-32.1, -23.9, -18.2], "r²SCAN+rVV10": [-33.6, -25.2, -19.3], "optB88-vdW": [-31.5, -23.5, -17.9], "RPBE": [-25.8, -18.8, -13.8], "range": [7.8, 6.4, 5.5], "range_without_RPBE": [2.1, 1.7, 1.4]}}, "in_rev-vdW-DF2": {"bonded": "Cl to 3 Mo", "bonds_to_the_slab_Å": {"Cl1–Mo(s)": [2.49, 2.57, 2.57]}, "bader_charge_e": -0.6, "work_function_eV": {"clean": 4.84, "with_it": 4.78}, "d_band_centre_of_the_bonded_atoms_when_clean_eV": -0.21, "largest_move_of_a_slab_atom_Å": 0.12, "wavenumbers_cm-1": "138 150 243", "structure_Å": "Cl1 0.00 0.00 1.92; Mo(s) 1.53 0.84 0.03; Mo(s) -0.28 -1.73 0.03; Mo(s) -1.33 0.94 0.04"}, "run_times": ["a search for a fragment's poses with the learned potential PET-MAD (65 atoms): 40 s on 16 vCPUs (AMD EPYC).", "relaxations with a learned potential, and not DFT (65 atoms): 3 s on one shared H100.", "rev-vdW-DF2 relaxation of a slab, 2 runs (64 to 65 atoms): 29 to 31 s each on 16 vCPUs (AMD EPYC).", "rev-vdW-DF2 single point on a slab, with a search for lower electronic states, 3 runs (64 to 65 atoms): 19 to 242 s each on 16 vCPUs (AMD EPYC).", "r²SCAN+rVV10 single point on a slab, with a search for lower electronic states, 2 runs (64 to 65 atoms): 123 to 128 s each on 16 vCPUs (AMD EPYC).", "optB88-vdW single point on a slab, with a search for lower electronic states, 2 runs (64 to 65 atoms): 37 to 55 s each on 16 vCPUs (AMD EPYC).", "RPBE single point on a slab, with a search for lower electronic states, 2 runs (64 to 65 atoms): 30 to 32 s each on 16 vCPUs (AMD EPYC).", "rev-vdW-DF2 force constants of an adsorbate by finite differences in the DFT code (65 atoms): 59 s on 16 vCPUs (AMD EPYC)."]}